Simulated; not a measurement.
{"formula": "Na2CaPuO4", "space_group": "P2/m", "property": "altermagnetism and spin splitting", "method": {"name": "r²SCAN+U (U = 1 eV on Pu)", "program": "dft", "known_error": "Its classing of a given order agreed with a second analysis for all 137 antiferromagnets in our tests, so it is as sure as the calculated order and structure."}, "notes": ["The values leave out spin–orbit coupling.", "The remaining notes are on the crystal's structure and ground state.", "The moments on plutonium are the spins alone, without the orbital moment, which opposes the spin and is usually as large or larger. The real moments on plutonium, and their order, may be quite different, or they may vanish.", "With spin–orbit coupling a gap in r²SCAN+U is usually too narrow, so it needn't be nearer the real one than the gap without.", "r²SCAN+U can choose the wrong magnetic order, or give one to a crystal that really has none."], "structure": {"cell": {"a": 5.803, "b": 3.47, "c": 5.897, "beta": 109.15}, "sites": [["Na", "1a", 0, 0, 0], ["Na", "1f", 0, 0.5, 0.5], ["Ca", "1e", 0.5, 0.5, 0], ["Pu", "1g", 0.5, 0, 0.5], ["O", "2m", 0.2874, 0, 0.7425], ["O", "2n", 0.2816, 0.5, 0.2734]], "relaxed_in": "r²SCAN+U (U = 1 eV on Pu)", "starting_structure": "a calculated one from the Alexandria database"}, "values": {"is_altermagnet": false, "largest_spin_moment_within_a_sphere_μB": 3.52}, "ground_state": {"method": "r²SCAN+U", "program": "dft", "energy_above_hull_meV_per_atom": 4, "magnetic_order": "antiferromagnetic"}, "notes_on_the_results": {"notes": ["In the calculated order, spins are opposed in all of the Pu–Pu pairs at 3.47 Å. The real crystal's pattern can be another.", "It isn't an altermagnet, since a translation takes one spin's atoms to the other's, which makes the two spins' bands the same at every k-point. None of the orders that were searched is one."]}}